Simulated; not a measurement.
{"formula": "ZrO", "space_group": "P-62m", "property": "phonon spectrum", "method": {"name": "harmonic phonons by finite displacements in r²SCAN", "program": "The DFT code for the forces and phonopy 4.13 for the interpolation, with our own scripts for the force constants and sums", "known_error": "In our tests on crystals that r²SCAN makes metals without moments, the entropy at 298 K was typically 2% from the measured one and at worst 13% too low (13 crystals), the highest optical frequency at Γ, without any longitudinal shift, typically 4% and at worst 14% (14), and the zone's boundary wasn't tested."}, "notes": ["The force constants are from frozen waves at 6 distinct wavevectors, on a superlattice that is at least 10 Å across.", "The electrons are smeared by 0.15 eV, which weakens any anomaly that comes from the Fermi surface.", "The sums over the modes are given whether or not the crystal survives to each temperature, and leave out anharmonicity, thermal expansion and the electrons' part.", "The k-points can move a metal's low modes far: in our tests a denser mesh raised one by half in one metal, and made a large imaginary one real in another.", "An instability that the Fermi surface causes between the calculated wavevectors could be missed, as could a weak one to a uniform strain.", "The Debye temperature is that of a Debye spectrum with the same mean frequency, and can lie far from the usual one, which rests on the sound waves.", "The dispersion's lines are in the reciprocal axes of the conventional cell, and run from Γ up to the wave that doubles the primitive cell. A point with * is interpolated, which is least sure for the lowest branches, and can make a real mode imaginary."], "caution": "Some of these results are doubtful; see the notes after them.", "values": {"has_imaginary_modes": false, "highest_frequency_cm-1": 533, "optical_frequencies_at_gamma_cm-1": [190, 232, 239, 239, 277, 277, 406, 406, 447, 447, 447, 495, 495, 507, 529], "frequencies_at_zone_boundary_cm-1": {"M": [133, 146, 151, 158, 182, 196, 219, 230, 287, 394, 437, 448, 470, 471, 485, 507, 507, 530], "L": [169, 190, 194, 198, 218, 218, 234, 283, 314, 378, 397, 398, 416, 434, 456, 482, 500, 515], "A": [175, 175, 210, 214, 214, 226, 226, 261, 310, 384, 384, 407, 407, 471, 482, 494, 494, 513]}, "dispersion_cm-1": {"(ζ, 0, 0)": {"ζ = 0": [0, 0, 0, 190, 232, 239, 239, 277, 277, 406, 406, 447, 447, 447, 495, 495, 507, 529], "ζ = 1/8*": [38, 41, 67, 188, 227, 228, 231, 277, 279, 404, 408, 447, 450, 454, 492, 498, 505, 530], "ζ = 1/4*": [76, 80, 128, 182, 206, 213, 215, 270, 283, 400, 417, 447, 456, 472, 485, 499, 505, 532], "ζ = 3/8*": [110, 117, 168, 170, 192, 193, 201, 253, 286, 396, 430, 448, 464, 476, 491, 492, 510, 532], "ζ = 1/2": [133, 146, 151, 158, 182, 196, 219, 230, 287, 394, 437, 448, 470, 471, 485, 507, 507, 530]}, "(ζ, ζ, 0)": {"ζ = 0": [0, 0, 0, 190, 232, 239, 239, 277, 277, 406, 406, 447, 447, 447, 495, 495, 507, 529], "ζ = 1/6*": [86, 92, 144, 180, 199, 206, 210, 274, 277, 401, 419, 448, 458, 479, 481, 497, 508, 533], "ζ = 1/4*": [124, 132, 163, 170, 180, 189, 209, 263, 268, 399, 433, 449, 466, 468, 486, 503, 516, 529], "ζ = 1/3*": [151, 151, 158, 159, 168, 168, 246, 246, 258, 399, 449, 449, 450, 477, 477, 517, 521, 521], "ζ = 1/2": [133, 146, 151, 158, 182, 196, 219, 230, 287, 394, 437, 448, 470, 471, 485, 507, 507, 530]}, "(0, 0, ζ)": {"ζ = 0": [0, 0, 0, 190, 232, 239, 239, 277, 277, 406, 406, 447, 447, 447, 495, 495, 507, 529], "ζ = 1/8*": [58, 58, 99, 201, 237, 237, 237, 269, 269, 405, 405, 441, 441, 452, 495, 495, 518, 526], "ζ = 1/4": [111, 111, 171, 232, 233, 233, 248, 251, 251, 403, 403, 424, 424, 464, 494, 494, 519, 525], "ζ = 3/8*": [154, 154, 202, 223, 223, 233, 233, 258, 281, 394, 394, 409, 409, 476, 494, 494, 499, 515], "ζ = 1/2": [175, 175, 210, 214, 214, 226, 226, 261, 310, 384, 384, 407, 407, 471, 482, 494, 494, 513]}}, "density_of_states": {"bin_width_cm-1": 40, "percent_of_modes": [0, 1, 2, 5, 15, 15, 10, 3, 0, 6, 14, 12, 16, 3]}, "mean_frequency_cm-1": 332, "mean_frequency_by_element_cm-1": {"Zr": 222, "O": 441}, "debye_temperature_of_the_mean_frequency_K": 636, "widest_gap_cm-1": 64, "branch_groups": [{"branches": 9, "range_cm-1": [0, 314], "kinetic_energy_percent": {"Zr": 94}}, {"branches": 9, "range_cm-1": [378, 533], "kinetic_energy_percent": {"O": 94}}], "zero_point_energy_meV_per_atom": 61.7, "vibrational_free_energy_meV_per_atom": {"50 K": 62, "100 K": 61, "200 K": 53, "298 K": 38, "600 K": -46, "1000 K": -214}, "vibrational_entropy_J_per_K_mol_atoms": {"50 K": 0.5, "100 K": 3.4, "200 K": 11.3, "298 K": 18.5, "600 K": 33.9, "1000 K": 46.1}, "isochoric_heat_capacity_J_per_K_mol_atoms": {"50 K": 1.7, "100 K": 7.2, "200 K": 15.8, "298 K": 19.9, "600 K": 23.5, "1000 K": 24.4}, "isochoric_specific_heat_at_298_K_J_per_g_K": 0.371, "mean_on_site_force_constant_N_per_m": {"Zr": 298, "O": 189}, "rms_displacement_along_one_axis_at_298_K_Å": {"Zr": 0.05, "O": 0.064}, "rms_displacement_along_one_axis_at_0_K_Å": {"Zr": 0.031, "O": 0.051}, "rms_displacement_by_axis_at_298_K_Å": {"Zr": {"c": 0.049, "perpendicular to c": 0.051}, "O": {"c": 0.066, "perpendicular to c": 0.063}}}, "structure": {"cell": {"a": 5.285, "c": 3.192}, "sites": [["Zr", "1a", 0, 0, 0], ["Zr", "2d", "1/3", "2/3", 0.5], ["O", "3f", 0.4057, 0, 0]], "relaxed_in": "r²SCAN", "starting_structure": "a calculated one from the Materials Cloud three-dimensional crystals database, as copied in the data set Massive Atomic Diversity"}, "ground_state": {"method": "r²SCAN", "program": "dft", "energy_above_hull_meV_per_atom": 0, "magnetic_order": "none"}, "notes_on_the_results": {"notes": ["The zone's boundary is listed only where a wave doubles the cell. The softest mode there has 87% of its kinetic energy on Zr and 13% on O, and moves the atoms mostly perpendicular to c.", "It's calculated as a metal, without LO–TO splitting, so if the real crystal has a gap, the top of each band of modes may be too low.", "The remaining notes are on the crystal's structure and ground state.", "The ground state's bands, in r²SCAN, touch or overlap only slightly, and that functional can close a real gap."]}, "run_times": {"this_property": ["r²SCAN single point (6 atoms, 1,600 k-points): 17 s on 4 vCPUs (Intel Xeon).", "r²SCAN single point, 26 runs: from 20 s (12 atoms, 800 k-points) to 2.6 min (24 atoms, 400 k-points) on 16 vCPUs, summing to 26 min.", "phonopy, phonon spectrum and thermal properties from given force constants (6 atoms): 2 s on 4 vCPUs (Intel Xeon).", "phonopy, phonon density of states from given force constants (6 atoms): 2 s on 4 vCPUs (Intel Xeon).", "phonopy, phonon dispersion from given force constants (6 atoms): 1 s on 4 vCPUs (Intel Xeon).", "Together these used 7.0 vCPU-hours."]}}